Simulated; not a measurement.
{"step": "Al(CH3)2BrCl* → Al(CH3)2Br* + Cl*", "face": "D0₂₃-ZrAl₃(110)", "about": "Part of a network of reactions for the thermal atomic layer deposition of ZrAl3 on itself. The slab was cut from the crystal at rev-vdW-DF2's lattice (a = 4.007, c = 17.296 Å), and is 8.6 Å thick, with its lowest 57% of atoms held and Al outermost. In rev-vdW-DF2 it had the lowest surface energy of 26 endings of 5 low-index faces that aren't polar, each in its smallest cell, at chemical potentials midway between those of the film's equilibria with its two neighbouring solids. In rev-vdW-DF2's tests of this slab with Cl, CO and an adatom, a finer k-mesh than the energies' moved an energy of adsorption by up to 0.03 eV (1.9%), a wider cell (where the site was the same) by 0.01 eV (0.7%), and more held layers by 0.05 eV (3.6%), where the percentages are of those energies' mean size. The film is taken to be this form of the crystal, though it may grow in another, or be amorphous.", "method": "Plane-wave PAW DFT in our DFT code. rev-vdW-DF2 made the structures and vibrations, from starts that learned potentials proposed, and r²SCAN+rVV10, optB88-vdW and RPBE are single points on those structures. optB88-vdW is close kin to rev-vdW-DF2, so their agreement shows little, and RPBE has no dispersion, so it binds large fragments too weakly. A star marks what is adsorbed. Each fragment is alone in its cell on a clean face, where a film that grows is crowded and rough. Energies are electronic, with no zero-point energy unless they say so. The slab is Al66Zr18, with its lowest 48 atoms held, in a cell of 1.47 nm² by 27.5 Å, with a dipole correction. Its k-mesh is 2×2 shifted for structures and 3×3 shifted for energies, which are extrapolated from a Gaussian smearing of 0.2 eV. Each energy had a search for lower electronic states. rev-vdW-DF2's also tested for a magnet, and the other methods have spin only where it found one. Wavenumbers are with the slab held still, so by the reduced mass the stretch of a bond to one of its atoms is too low, by up to about half where that atom is much the lighter. Reactants and products are each at their lowest found, and apart, from runs that aren't among those timed here. Atoms count as bonded within 1.22 times the sum of their covalent radii plus 0.1 Å, and hollows of different stacking aren't told apart.", "search": "The learned potential PET-MAD began 18 scans and 40 guesses with the bonds half made, and refined the lowest, which it also tried at 24 other places. Another learned potential climbed from 32 copies of the lowest tops. DFT tried 4 of the lowest paths, and a lower one may exist. Moves between sites and conformers are taken to be faster than the step. One calculator jumped between all these structures, which is the likely cause of any warning on its trajectory's energy.", "known_errors": ["Against 15 barriers of small molecules on Ru, Rh, Ir and NiAl, derived from measurements (three are those of functionals that match molecular beams, one of them RPBE), the mean absolute error was 0.41 eV (46% of the mean size) in rev-vdW-DF2, 0.50 (55%) in r²SCAN+rVV10, 0.35 (39%) in optB88-vdW and 0.16 (18%) in RPBE. On average rev-vdW-DF2 put the 7 from the gas 0.56 eV (77%) too low, the 5 splittings on the surface 0.29 eV (31%) too low and the 3 recombinations 0.28 eV (22%) too high. In rev-vdW-DF2, 29 differences between them of over 0.2 eV (0.87 on average) were 58% off, and 86% had the right sign. So rev-vdW-DF2 missed our pass mark (0.2 eV and 25%, with differences under 50% off and 85% right in sign). RPBE met it. Trends between faces are barely tested. No measured case had a halogen, a precursor or a large ligand, or was on Mo or a silicide.", "In all 26 whole reactions that were checked against tabulated enthalpies (of metal halides, carbonyls and RuO₄), all four methods put the way from the gaseous precursor to the film too far uphill, by a mean 1.6 to 1.9 eV a molecule (47% to 57% of the mean size). Their spread doesn't show this error, and how it's shared among the steps is unknown.", "A random 162 steps were searched again on PET-MAD alone, about three times as hard and from another seed. In rev-vdW-DF2 its top was over 0.1 eV lower (about 14% of a typical barrier) in 24, and that much higher in 11. Only 10 of the lower ones were converged saddles that lead to the products, and those were at most 0.5 eV lower.", "As a test of the program alone, VASP made r²SCAN+rVV10 single points on the same structures for 1099 steps of smaller fragments without spin. Its barriers differed from our DFT code's by a mean 0.004 eV (0.6% of their mean size), and by at most 0.03."], "outcome": "The top is a saddle that was converged on DFT's forces, with a negative curvature along its mode. DFT relaxations from its two sides gave the structures before and after it. Those could stop at 0.05 eV/Å, so either may be a shelf and no true minimum.", "top_above_the_reactants_eV": {"rev-vdW-DF2": 0.47, "r²SCAN+rVV10": 0.54, "optB88-vdW": 0.49, "RPBE": 0.6, "range": "0.13 eV, 25% of their mean size (0.07 eV without RPBE)"}, "reaction_energy_eV": {"rev-vdW-DF2": -0.44, "r²SCAN+rVV10": -0.52, "optB88-vdW": -0.28, "RPBE": -0.19, "range": "0.33 eV, 92% of their mean size (0.24 eV without RPBE)", "signs": "agree"}, "rates": {"about": "By transition-state theory, at kT/h over the highest in free energy of the top and the two sides, with no tunnelling, diffusion or count of equivalent paths. Where two fragments meet, a constant is per site, and is to be multiplied by both coverages. The adsorbate's atoms vibrate harmonically on a rigid slab, with imaginary modes and those under 50 cm⁻¹ raised to that, which understates the entropy of what is loosely bound.", "°C": [200, 300, 400], "forward": {"rev-vdW-DF2_zero_point_change_to_the_top_eV": -0.01, "rev-vdW-DF2_prefactor_over_the_top_at_300_°C_per_s": "2.8e+12", "log10_rate_constant_per_s": {"rev-vdW-DF2": [7.5, 8.4, 9.0], "r²SCAN+rVV10": [6.8, 7.8, 8.5], "optB88-vdW": [7.3, 8.2, 8.9], "RPBE": [6.1, 7.3, 8.0], "range": [1.4, 1.1, 1.0], "range_without_RPBE": [0.7, 0.6, 0.5]}}, "backward": {"rev-vdW-DF2_zero_point_change_to_the_top_eV": 0.01, "rev-vdW-DF2_prefactor_over_the_top_at_300_°C_per_s": "1.5e+13", "log10_rate_constant_per_s": {"rev-vdW-DF2": [3.4, 5.1, 6.3], "r²SCAN+rVV10": [1.8, 3.8, 5.2], "optB88-vdW": [4.8, 6.3, 7.3], "RPBE": [4.6, 6.1, 7.2], "range": [3.0, 2.5, 2.1], "range_without_RPBE": [3.0, 2.5, 2.1]}}}, "in_rev-vdW-DF2": {"apart": {"Al(CH3)2BrCl*": "Br to 1 Al; Cl to 1 Al", "Al(CH3)2Br*": "Al to 3 Al and 1 Zr; Br to 1 Al; C to 1 Al", "Cl*": "Cl to 2 Al"}, "along_the_path": {"before": {"eV_against_the_top_on_the_structures_mesh": -0.21, "parting_Al1–Cl11_Å": 2.35, "bonded": "Br to 1 Al; Cl to 1 Al"}, "top": {"eV_against_the_top_on_the_structures_mesh": 0.0, "parting_Al1–Cl11_Å": 2.5, "bonded": "Br to 1 Al; Cl to 1 Al"}, "after": {"eV_against_the_top_on_the_structures_mesh": -0.74, "parting_Al1–Cl11_Å": 3.78, "bonded": "Al to 2 Al and 1 Zr; Br to 1 Al; C to 1 Al; Cl to 2 Al"}}, "at_the_top": {"bonds_to_the_slab_Å": {"Br2–Al(s)": [2.49], "Cl11–Al(s)": [2.3]}, "own_bonds_Å": {"Al1–Br2": 2.67, "Al1–C3": 1.96, "Al1–C7": 1.96, "Al1–Cl11": 2.5}, "bader_charge_e": -0.99, "bader_charges_e": {"Al1": 2.15, "Br2": -0.82, "C3": -0.71, "C7": -0.72, "Cl11": -0.89}, "work_function_eV": {"clean": 4.21, "with_it": 4.4}, "largest_move_of_a_slab_atom_Å": 0.16, "wavenumbers_cm-1": "66i 25 34 40 44 93 100 114 123 136 145 170 187 196 246 530 585 670 683 699 708 1174 1181 1390 1391 1397 1401 2919 2930 2984 2996 3017 3020", "structure_Å": "Al1 0.00 0.00 2.87; Br2 2.61 -0.16 2.32; C3 0.22 1.63 3.92; H4 0.38 2.50 3.27; H5 1.10 1.56 4.58; H6 -0.67 1.84 4.53; C7 -0.30 -1.91 3.20; H8 0.62 -2.49 3.31; H9 -0.91 -2.37 2.41; H10 -0.89 -2.00 4.14; Cl11 -2.41 0.46 2.38; Al(s) 2.75 -0.34 -0.15; Al(s) -2.27 0.69 0.10"}}, "run_times": ["a search for a fragment's poses with the learned potential PET-MAD (95 atoms): 859 s on 16 vCPUs (AMD EPYC).", "a search for a step's saddles with the learned potential PET-MAD (95 atoms): 1,753 s on 16 vCPUs (AMD EPYC).", "rev-vdW-DF2 search for a saddle and its ends in our DFT code, with the learned potential PET-MAD choosing the steps, 2 runs (95 atoms): 395 to 1,031 s each on 16 vCPUs (AMD EPYC).", "rev-vdW-DF2 relaxation of a slab in our DFT code (84 atoms): 34 s on 16 vCPUs (Intel Xeon).", "rev-vdW-DF2 single point on a slab in our DFT code, with a search for lower electronic states, 3 runs (84 to 95 atoms): 20 to 343 s each on 16 vCPUs (AMD EPYC).", "r²SCAN+rVV10 single point on a slab in our DFT code, with a search for lower electronic states, 2 runs (84 to 95 atoms): 112 to 325 s each on 16 vCPUs (AMD EPYC, Intel Xeon).", "optB88-vdW single point on a slab in our DFT code, with a search for lower electronic states, 2 runs (84 to 95 atoms): 71 to 218 s each on 16 vCPUs (AMD EPYC, Intel Xeon).", "RPBE single point on a slab in our DFT code, with a search for lower electronic states, 2 runs (84 to 95 atoms): 30 to 41 s each on 16 vCPUs (AMD EPYC).", "searches for saddles and their ends with a learned potential, and not DFT (95 atoms): 20 s on one shared H100.", "rev-vdW-DF2 force constants of an adsorbate by finite differences in our DFT code, 2 runs (95 atoms): 638 to 660 s each on 16 vCPUs (AMD EPYC, Intel Xeon)."]}